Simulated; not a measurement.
{"title": "On HfF₄(100), SiHCl(CH₃)₂ hands one H to one Hf atom, and leaves with one of the surface's halogen atoms", "sort": "barrier of a ligand exchange", "process": "A model of a step in thermal atomic layer etching. Materials and reagents are varied systematically, so this pair needn't be a known or workable etch.", "equation": "F* + SiHCl(CH₃)₂ → H* + SiFCl(CH₃)₂", "notation": "A star marks what is bound to the surface. Each gas is the one written molecule, though some would condense or form dimers, as those of Al and Ga do strongly.", "surface": "HfF₄(100). The reacting atom is one of the top Hf atoms, chosen for its low coordination. It starts with 6 F as neighbours, of which 1 F is terminal. Only paths that hand the ligand to that atom were searched.", "series": [{"series": "On fluorides and fluorinated surfaces, SiHCl(CH₃)₂ hands one H to a metal atom, and leaves with one of the surface's halogen atoms", "what_changes": "the surface", "here": "HfF₄(100)"}, {"series": "On surfaces of HfF₄, SiHCl(CH₃)₂ hands one H to a metal atom, and leaves with one of the surface's halogen atoms", "what_changes": "the face or the site", "here": "HfF₄(100)"}, {"series": "On HfF₄(100), a reagent hands one H to one Hf atom, and leaves with one of the surface's halogen atoms", "what_changes": "the reagent", "here": "SiHCl(CH₃)₂"}], "method": {"slab": "The slab was cut from the crystal, at r²SCAN+rVV10's lattice, as a stoichiometric and nonpolar one whose ending the learned potential PET-MAD chose. Both its sides were relaxed in r²SCAN+rVV10 before its lowest atoms were held. For this record DFT relaxed all but the 54 held atoms of the slab's 160 (Hf₃₂F₁₂₈), in a periodic cell of 12.51 by 12.51 Å at 104° (1.52 nm²) that is 30 Å high.", "dft": "Plane-wave PAW DFT, with a cutoff of 570 eV (around which the plane waves fade out), the Γ point alone, Gaussian smearing of 0.02 eV and a dipole correction. Each gas is one molecule in a box, at the same cutoff. Structures were converged on r²SCAN+rVV10's own forces, to 0.03 eV/Å unless a doubt says otherwise, by our optimiser, in which a learned potential only chooses the next point. Each energy is then a single point with a search for lower electronic states, magnetic ones included. The values in HSE06-D3(BJ), rev-vdW-DF2, RPBE and ωB97M-V are such single points on r²SCAN+rVV10's structures, and not those methods' own minima or saddles. RPBE has no dispersion term, so can put a state that dispersion binds, as it does a large adsorbed molecule, far too high.", "search": "Paths were searched with the potential PET-MAD (PET-MAD-S 1.6, learned from r²SCAN without spin), with D3(BJ) added. From 15 choices of reacting atoms it relaxed 224 poses with the bonds half made, tried to climb from 44 of them to saddles, and drove the bonds from 20 other starts, and found 32 paths, repeats included. The choices were of these sorts: Si goes to a terminal F of the same Hf atom; Si goes to a terminal F that isn't bonded to that Hf atom; Si goes to a bridging F of the same Hf atom; Si goes to a bridging F that isn't bonded to that Hf atom. 5 of the lowest paths were then tried in the DFT run that gave the path that was first chosen. Each saddle has a negative curvature in DFT, and was followed down on both sides. A lower path, or another reaction altogether, may exist. Any barrier between the gas and the path's start wasn't searched for in DFT. Where a path's products lie above its saddle, it was ranked mostly by their energy in the potential. The potential also searched for deeper bound states, from about 30 starts in which the ligand had already passed. In r²SCAN+rVV10, none had a rise to the products over 0.1 eV above the path's largest. DFT relaxed the adsorbed complex from a given start, which came from this gas's other exchange on this surface.", "zero_point_terms": "They are harmonic, from the vibrations of 18 atoms at and around the reacting bonds, with all the others held.", "warnings": "The optimiser's points go through the program's interface for dynamics, which can warn of a trajectory's energy whenever the search jumps to an unrelated structure. A real change of electronic state at a given structure shows against its single point, and is then listed as a doubt."}, "known_errors": ["This sort missed our check against the temperatures at which chlorosilanes begin to exchange Cl for F on fluoride powders, which tests only an order. Over 14 cases, the path's highest point over the free reagent in r²SCAN+rVV10 put 16 of 22 like pairs (73%) in the measured order, where the mark was 75% and chance gives 50%. No other reagent or sort of surface was tested. Si(CH₃)₄, which doesn't react, lay above SiCl₄ on 5 of the 5 fluorides that have both values, where the mark was 5 of 6. No single step's measured barrier was found.", "A search with twice the effort and another seed led DFT to a highest saddle or a product over 0.1 eV lower in 8 of 28 repeated cases (by up to 1.19 eV), and to another sort of outcome in 3. On bare oxides alone, it found a lower one in 4 of 7. A finer k-mesh changed 14 cases' energies by 0.003 eV on average (0.4% of their mean size), and by at most 0.01.", "Molecules and crystals passed our check of the changes between like cases, against measured or tabulated enthalpies, which include the vibrations that these energies lack. r²SCAN+rVV10's mean errors, with their shares of the enthalpies' mean size, were 0.17 eV (5%) for 19 sublimations of halides, 0.10 eV (9%) for 13 gaseous dimers and adducts, 0.31 eV (33%) for 9 gas reactions that each exchange two to four F for Cl (half of it from InF₃ alone) and 0.33 eV (35%) for 4 reactions that form gaseous acetylacetonates. In the first two groups its values mostly lie above the enthalpies. On r²SCAN+rVV10's structures the four shares were 4, 8, 50 and 52% in HSE06-D3(BJ); 11, 10, 39 and 46% in rev-vdW-DF2; 43, 42, 41 and 53% in RPBE; 4, 5, 35 and 24% in ωB97M-V.", "Energies are electronic ones, extrapolated to no smearing, with no zero-point, thermal or entropy terms and no spin–orbit coupling. They hold for this slab and coverage, and the slab's size wasn't varied for this case."], "reacting_bonds": {"site_and_mechanism": "Si goes to a terminal F of the same Hf atom", "bonds_to_form": ["H162–Hf30", "Si161–F148"], "bonds_to_break": ["Si161–H162"], "bonds_free_to_break_or_stay": ["F148–Hf30"]}, "outcome": "One saddle was found on the path. The step's largest rise is from the adsorbed complex to the products apart. ", "values": [{"quantity": "barrier", "definition": "The energy of the saddle less that of the adsorbed complex. The path itself starts 0.24 eV above the latter, and no barrier between those two was calculated.", "eV": {"r²SCAN+rVV10": 1.16, "HSE06-D3(BJ)": 1.1, "rev-vdW-DF2": 1.11, "RPBE": 0.92, "ωB97M-V": 1.23}, "agreement": "The slab's 4 methods with dispersion span 0.13 eV, or 11% of r²SCAN+rVV10's value.", "zero_point_term_to_add_eV": {"r²SCAN+rVV10": 0.01}}, {"quantity": "saddle's energy from the gas", "definition": "The energy of the saddle less that of the reactants apart. It's negative where the saddle lies below the gas's level.", "eV": {"r²SCAN+rVV10": 0.14, "HSE06-D3(BJ)": 0.15, "rev-vdW-DF2": 0.32, "RPBE": 1.16, "ωB97M-V": 0.18}, "agreement": "The slab's 4 methods with dispersion agree on the sign, and span 0.18 eV, or 129% of r²SCAN+rVV10's value. RPBE, without dispersion, has the same sign as r²SCAN+rVV10.", "zero_point_term_to_add_eV": {"r²SCAN+rVV10": 0.05}}, {"quantity": "reverse barrier", "definition": "The energy of the saddle less that of the path's end.", "eV": {"r²SCAN+rVV10": 0.35, "HSE06-D3(BJ)": 0.34, "rev-vdW-DF2": 0.25, "RPBE": 0.1, "ωB97M-V": 0.47}, "agreement": "The slab's 4 methods with dispersion span 0.22 eV, or 63% of r²SCAN+rVV10's value.", "zero_point_term_to_add_eV": {"r²SCAN+rVV10": 0.01}}, {"quantity": "largest rise", "definition": "Each method's own largest rise from one state to a later one, between the reactants and the products, among the states that it calculated. In r²SCAN+rVV10 it's from the adsorbed complex to the products apart.", "eV": {"r²SCAN+rVV10": 1.96, "HSE06-D3(BJ)": 1.87, "rev-vdW-DF2": 1.77, "RPBE": 1.16, "ωB97M-V": 1.92}, "agreement": "The slab's 4 methods with dispersion span 0.19 eV, or 10% of r²SCAN+rVV10's value.", "zero_point_term_to_add_eV": {"r²SCAN+rVV10": -0.07}}, {"quantity": "adsorption energy", "definition": "The energy of the adsorbed complex less that of the reactants apart. It's negative where the gas binds, before it reacts. Only places near the reacting sites were searched.", "eV": {"r²SCAN+rVV10": -1.02, "HSE06-D3(BJ)": -0.95, "rev-vdW-DF2": -0.79, "RPBE": 0.24, "ωB97M-V": -1.06}, "agreement": "The slab's 4 methods with dispersion agree on the sign, and span 0.27 eV, or 26% of r²SCAN+rVV10's value. RPBE, without dispersion, has the opposite sign to r²SCAN+rVV10.", "zero_point_term_to_add_eV": {"r²SCAN+rVV10": 0.04}}, {"quantity": "reaction energy", "definition": "The energy of the products apart less that of the reactants apart. It's negative where the step releases energy. The surface after was relaxed from this path's end, and may not be in its lowest form.", "eV": {"r²SCAN+rVV10": 0.94, "HSE06-D3(BJ)": 0.91, "rev-vdW-DF2": 0.98, "RPBE": 1.02, "ωB97M-V": 0.86}, "agreement": "The slab's 4 methods with dispersion agree on the sign, and span 0.12 eV, or 13% of r²SCAN+rVV10's value. RPBE, without dispersion, has the same sign as r²SCAN+rVV10.", "zero_point_term_to_add_eV": {"r²SCAN+rVV10": -0.03}}, {"quantity": "reaction energy before anything leaves", "definition": "The energy of the path's end less that of the reactants apart.", "eV": {"r²SCAN+rVV10": -0.21, "HSE06-D3(BJ)": -0.19, "rev-vdW-DF2": 0.06, "RPBE": 1.06, "ωB97M-V": -0.29}, "agreement": "The slab's 4 methods with dispersion disagree on the sign, and span 0.35 eV, or 167% of r²SCAN+rVV10's value. RPBE, without dispersion, has the opposite sign to r²SCAN+rVV10.", "zero_point_term_to_add_eV": {"r²SCAN+rVV10": 0.04}}, {"quantity": "desorption energy of what leaves", "definition": "The energy of the products apart less that of the path's end. It includes the surface's relaxation afterwards, and no barrier to it was searched for.", "eV": {"r²SCAN+rVV10": 1.15, "HSE06-D3(BJ)": 1.1, "rev-vdW-DF2": 0.91, "RPBE": -0.04, "ωB97M-V": 1.15}, "agreement": "The slab's 4 methods with dispersion agree on the sign, and span 0.24 eV, or 21% of r²SCAN+rVV10's value. RPBE, without dispersion, has the opposite sign to r²SCAN+rVV10.", "zero_point_term_to_add_eV": {"r²SCAN+rVV10": -0.07}}, {"quantity": "reaction energy once the surface has settled", "definition": "The same equation's energy, with the surface after in the lowest form that a separate search found for the ligand on that atom. It was relaxed by DFT, at a cutoff of 570 eV throughout, and no path to it was calculated. This record's doubts don't cover that form.", "eV": {"r²SCAN+rVV10": 0.82, "rev-vdW-DF2": 0.81, "RPBE": 0.8, "HSE06-D3(BJ)": 0.77, "ωB97M-V": 0.75}, "agreement": "The slab's 4 methods with dispersion agree on the sign, and span 0.07 eV, or 9% of r²SCAN+rVV10's value. RPBE, without dispersion, has the same sign as r²SCAN+rVV10."}], "rate_constants": {"about": "log₁₀ of rates in s⁻¹ over one saddle at one site, by harmonic transition-state theory. Each takes its method's energies, and r²SCAN+rVV10's quantum vibrations of the atoms that the zero-point terms cover, with those under 50 cm⁻¹ raised to that. The spread is that of the methods with dispersion. It isn't the whole error, since tunnelling, other paths, anharmonic motion and the other atoms' entropy are left out. None is given where a barrier is too low for the theory, or from a molecule that the method binds by under 3kT. They haven't been checked against measurements, and aren't rates of growth or etching.", "tables": [{"of": "From the gas over the saddle. It's for a free site and an ideal gas at 1 Torr, and holds while adsorbed molecules mostly desorb again. None is given where they would mostly fill the site. The products lie above this saddle, so the whole step can be far slower.", "rates": [{"celsius": 150, "log10_per_second": {"r²SCAN+rVV10": -3.1, "HSE06-D3(BJ)": -3.3, "rev-vdW-DF2": -5.3, "RPBE": -15.3, "ωB97M-V": -3.6}, "spread_in_decades": 2.2}, {"celsius": 250, "log10_per_second": {"r²SCAN+rVV10": -2.6, "HSE06-D3(BJ)": -2.8, "rev-vdW-DF2": -4.4, "RPBE": -12.5, "ωB97M-V": -3.0}, "spread_in_decades": 1.8}, {"celsius": 350, "log10_per_second": {"r²SCAN+rVV10": -2.3, "HSE06-D3(BJ)": -2.4, "rev-vdW-DF2": -3.7, "RPBE": -10.5, "ωB97M-V": -2.6}, "spread_in_decades": 1.4}]}, {"of": "From the adsorbed complex over the saddle. The molecule can desorb instead, so this doesn't rank gases by how readily they react. The products lie above this saddle, so the whole step can be far slower.", "rates": [{"celsius": 150, "log10_per_second": {"r²SCAN+rVV10": -2.1, "HSE06-D3(BJ)": -1.4, "rev-vdW-DF2": -1.5, "RPBE": null, "ωB97M-V": -3.0}, "spread_in_decades": 1.6}, {"celsius": 250, "log10_per_second": {"r²SCAN+rVV10": 0.6, "HSE06-D3(BJ)": 1.1, "rev-vdW-DF2": 1.0, "RPBE": null, "ωB97M-V": -0.2}, "spread_in_decades": 1.3}, {"celsius": 350, "log10_per_second": {"r²SCAN+rVV10": 2.3, "HSE06-D3(BJ)": 2.8, "rev-vdW-DF2": 2.7, "RPBE": null, "ωB97M-V": 1.7}, "spread_in_decades": 1.1}]}, {"of": "Backwards from the path's end over the saddle. The molecule can desorb instead, so this doesn't rank gases by how readily they react.", "rates": [{"celsius": 150, "log10_per_second": {"r²SCAN+rVV10": 8.0, "HSE06-D3(BJ)": 8.2, "rev-vdW-DF2": 9.2, "RPBE": null, "ωB97M-V": 6.5}, "spread_in_decades": 2.7}, {"celsius": 250, "log10_per_second": {"r²SCAN+rVV10": 8.8, "HSE06-D3(BJ)": 9.0, "rev-vdW-DF2": 9.8, "RPBE": null, "ωB97M-V": 7.6}, "spread_in_decades": 2.2}, {"celsius": 350, "log10_per_second": {"r²SCAN+rVV10": 9.4, "HSE06-D3(BJ)": 9.5, "rev-vdW-DF2": 10.2, "RPBE": null, "ωB97M-V": 8.4}, "spread_in_decades": 1.8}]}]}, "states": {"about": "All of these are r²SCAN+rVV10's, unless a key names another method. An atom's number is its place in the cell, and a bonded neighbour is any atom within about 1.3 times the sum of the covalent radii, which at a saddle can be a mere contact. Energies count from the surface before the step, with any arriving gas far away. An imaginary wavenumber is from DFT's curvature along a direction that the optimiser's model gave, so its size is a lower limit. Stiff vibrations are the harmonic ones above 1300 cm⁻¹, of the atoms around the reacting bonds alone. A slab's gap and edges are those of the whole thin slab at its k-points, surface states and underside included, so they aren't the material's own. Where a molecule has no bound empty level, its LUMO is a state of its box. The dipole is the whole cell's, and is positive where its positive end is on top.", "in_order": [{"state": "the surface before the step", "is": "a minimum", "lengths_Å": {"F148–Hf30": 1.87}, "bonded_neighbours_Å": {"Hf30": "F148 1.87, F128 2.01, F134 2.02, F117 2.02, F139 2.04, F109 2.11", "F148": "Hf30 1.87"}, "bader_charges_e": {"Hf30": 2.91, "F148": -0.66}, "gap_eV": {"r²SCAN+rVV10": 6.04, "HSE06-D3(BJ)": 7.61}, "band_edges_from_the_vacuum_eV": {"r²SCAN+rVV10": {"highest_filled": -10.82, "lowest_empty": -4.78}, "HSE06-D3(BJ)": {"highest_filled": -11.98, "lowest_empty": -4.38}}, "dipole_e_Å": 0.0}, {"state": "the arriving gas", "is": "a molecule of SiC₂H₇Cl", "lengths_Å": {"Si161–H162": 1.48}, "bonded_neighbours_Å": {"Si161": "H162 1.48, C164 1.86, C168 1.86, Cl163 2.07", "H162": "Si161 1.48"}, "bader_charges_e": {"Si161": 2.92, "H162": -0.7}, "homo_lumo_gap_eV": {"r²SCAN+rVV10": 7.35, "HSE06-D3(BJ)": 7.63}}, {"state": "the adsorbed complex", "is": "a minimum off the path, the lowest that was found with the gas whole, which may lie at another site", "energy_eV": -1.02, "lengths_Å": {"Si161–H162": 1.48, "Cl163–Hf30": 2.74, "Cl163–Hf26": 3.73}, "bonded_neighbours_Å": {"Hf26": "F146 1.88, F118 2.05, F122 2.07, F120 2.07, F125 2.08, F126 2.13, F121 2.18", "Hf30": "F148 1.88, F134 2.05, F128 2.05, F117 2.06, F139 2.08, F109 2.08, Cl163 2.74", "Si161": "H162 1.48, C168 1.84, C164 1.84, Cl163 2.17", "H162": "Si161 1.48", "Cl163": "Si161 2.17, Hf30 2.74"}, "bader_charges_e": {"Hf26": 2.93, "Hf30": 2.9, "Si161": 2.89, "H162": -0.68, "Cl163": -0.75, "sum over the atoms from the gas": 0.13}, "gap_eV": {"r²SCAN+rVV10": 4.52, "HSE06-D3(BJ)": 5.58}, "dipole_e_Å": 0.76, "other_bonds_since_the_reactants": "Hf30–Cl163 formed"}, {"state": "the path's start", "is": "a minimum", "energy_eV": -0.78, "lengths_Å": {"H162–Hf30": 2.11, "Si161–F148": 3.31, "Si161–H162": 1.54, "F148–Hf30": 1.88}}, {"state": "the saddle", "is": "a saddle", "energy_eV": 0.14, "lengths_Å": {"H162–Hf30": 1.89, "Si161–F148": 1.9, "Si161–H162": 1.75, "F148–Hf30": 2.06}, "angles_deg": {"Si161–H162–Hf30": 117, "F148–Hf30–H162": 66, "H162–Si161–F148": 72, "Hf30–F148–Si161": 104}, "imaginary_wavenumber_per_cm": 81, "bonded_neighbours_Å": {"Hf30": "H162 1.89, F128 2.03, F134 2.03, F117 2.04, F148 2.06, F109 2.07, F139 2.07", "F148": "Si161 1.90, Hf30 2.06", "Si161": "H162 1.75, C164 1.85, C168 1.85, F148 1.90, Cl163 2.09", "H162": "Si161 1.75, Hf30 1.89"}, "bader_charges_e": {"Hf30": 2.83, "F148": -0.81, "Si161": 2.96, "H162": -0.6}, "gap_eV": {"r²SCAN+rVV10": 3.38, "HSE06-D3(BJ)": 4.41}, "dipole_e_Å": 0.33}, {"state": "the path's end", "is": "a minimum", "energy_eV": -0.21, "lengths_Å": {"H162–Hf30": 1.81, "Si161–F148": 1.7, "Si161–H162": 2.97, "F148–Hf30": 2.21}, "bonded_neighbours_Å": {"Hf30": "H162 1.81, F134 2.03, F128 2.04, F109 2.05, F117 2.06, F139 2.12, F148 2.21", "F148": "Si161 1.70, Hf30 2.21", "Si161": "F148 1.70, C168 1.83, C164 1.83, Cl163 2.04", "H162": "Hf30 1.81"}, "bader_charges_e": {"Hf30": 2.77, "F148": -0.86, "Si161": 3.04, "H162": -0.5}, "gap_eV": {"r²SCAN+rVV10": 3.49, "HSE06-D3(BJ)": 4.55}, "dipole_e_Å": 0.58}, {"state": "the surface after the step", "is": "a minimum", "lengths_Å": {"H162–Hf30": 1.82}, "stiff_vibrations_per_cm": [1815], "bonded_neighbours_Å": {"Hf30": "H162 1.82, F128 2.00, F134 2.00, F117 2.03, F139 2.03, F109 2.12", "H162": "Hf30 1.82"}, "bader_charges_e": {"Hf30": 2.77, "H162": -0.52}, "gap_eV": {"r²SCAN+rVV10": 3.79, "HSE06-D3(BJ)": 4.87}, "band_edges_from_the_vacuum_eV": {"r²SCAN+rVV10": {"highest_filled": -8.6, "lowest_empty": -4.81}, "HSE06-D3(BJ)": {"highest_filled": -9.26, "lowest_empty": -4.39}}, "dipole_e_Å": -0.03}, {"state": "the leaving gas", "is": "a molecule of SiC₂H₆ClF", "lengths_Å": {"Si161–F148": 1.6}, "bonded_neighbours_Å": {"F148": "Si161 1.60", "Si161": "F148 1.60, C164 1.84, C168 1.84, Cl163 2.06"}, "bader_charges_e": {"F148": -0.87, "Si161": 3.08}, "homo_lumo_gap_eV": {"r²SCAN+rVV10": 7.41, "HSE06-D3(BJ)": 7.7}}]}, "structures": {"about": "Positions in Å of the reacting groups and the atoms that hold them, with the vacuum along +z. The minima and saddles are r²SCAN+rVV10's. The slab is periodic in its plane, so two bonded atoms may be printed a cell apart.", "the path's start": "Hf30 4.23 6.51 17.86; F109 5.43 5.95 16.24; F117 3.91 4.49 18.13; F128 5.82 7.77 18.16; F134 3.57 8.30 17.14; F139 2.80 6.05 16.45; F148 3.33 6.80 19.49; Si161 6.14 5.43 20.56; H162 5.69 5.64 19.11; Cl163 8.10 4.91 20.26; C164 5.97 7.01 21.48; H165 6.28 6.85 22.52; H166 6.59 7.80 21.06; H167 4.92 7.33 21.49; C168 5.16 4.02 21.23; H169 4.09 4.27 21.22; H170 5.31 3.11 20.65; H171 5.46 3.83 22.26", "the saddle": "Hf30 4.20 6.52 17.84; F109 5.41 5.97 16.25; F117 4.02 4.51 18.08; F128 5.92 7.50 18.28; F134 3.71 8.37 17.16; F139 2.83 6.08 16.34; F148 2.42 6.82 18.84; Si161 2.85 6.41 20.65; H162 4.33 6.28 19.71; Cl163 3.61 4.65 21.48; C164 3.50 7.96 21.42; H165 3.00 8.11 22.38; H166 4.57 7.92 21.58; H167 3.26 8.82 20.79; C168 1.03 6.18 20.94; H169 0.48 7.07 20.64; H170 0.64 5.33 20.39; H171 0.87 6.00 22.00", "the path's end": "Hf30 4.25 6.52 17.86; F109 5.43 5.94 16.30; F117 3.97 4.49 18.07; F128 5.85 7.76 18.05; F134 3.49 8.34 17.36; F139 2.77 6.06 16.40; F148 2.36 6.52 19.00; Si161 1.94 6.31 20.63; H162 4.72 6.32 19.59; Cl163 2.96 4.68 21.29; C164 2.53 7.86 21.42; H165 2.22 7.88 22.47; H166 3.62 7.92 21.38; H167 2.11 8.73 20.92; C168 0.14 5.97 20.65; H169 -0.44 6.84 20.36; H170 -0.10 5.13 20.00; H171 -0.14 5.69 21.67"}, "run_times": ["search for a molecule's low forms with the learned potential OrbMol-v2, 2 runs (11 atoms): 16 to 19 s each on 8 vCPUs (AMD EPYC).", "search for the step's paths with the learned potential PET-MAD and D3(BJ) (171 atoms): 10,206 s on 16 vCPUs (AMD EPYC).", "r²SCAN+rVV10 relaxation, with the learned potential PET-MAD choosing the steps, 18 runs (160 to 171 atoms): 63 to 591 s each on 16 vCPUs (AMD EPYC, AMD EPYC 9755, Intel Xeon, Intel Xeon 6975P-C).", "r²SCAN+rVV10 single point, with a search for lower electronic states, 24 runs (160 to 171 atoms): 126 to 473 s each on 16 vCPUs (AMD EPYC, AMD EPYC 9755, Intel Xeon, Intel Xeon 6975P-C).", "r²SCAN+rVV10 relaxation of a molecule in the DFT code, with the learned potential PET-MAD choosing the steps, 3 runs (11 atoms): 21 to 28 s each on 8 vCPUs (AMD EPYC).", "r²SCAN+rVV10 single point of a molecule in the DFT code, with a search for lower electronic states, 5 runs (11 atoms): 28 to 40 s each on 8 vCPUs (AMD EPYC).", "r²SCAN+rVV10 search for saddles and their ends in the DFT code, with the learned potential PET-MAD choosing the steps (171 atoms): 2,199 s on 16 vCPUs (AMD EPYC).", "rev-vdW-DF2 single point of a molecule in the DFT code, with a search for lower electronic states, 4 runs (11 atoms): 21 to 32 s each on 8 vCPUs (AMD EPYC).", "RPBE single point of a molecule in the DFT code, with a search for lower electronic states, 4 runs (11 atoms): 11 to 16 s each on 8 vCPUs (AMD EPYC).", "HSE06-D3(BJ) single point of a molecule in the DFT code, with a search for lower electronic states, 4 runs (11 atoms): 25 to 35 s each on 8 vCPUs (AMD EPYC).", "ωB97M-V single point of a molecule in the DFT code, with a search for lower electronic states, 2 runs (11 atoms): 68 to 90 s each on 8 vCPUs (AMD EPYC).", "rev-vdW-DF2 single point, with a search for lower electronic states, 4 runs (160 to 171 atoms): 76 to 201 s each on 16 vCPUs (AMD EPYC, AMD EPYC 9755).", "RPBE single point, with a search for lower electronic states, 4 runs (160 to 171 atoms): 57 to 175 s each on 16 vCPUs (AMD EPYC, AMD EPYC 9755).", "HSE06-D3(BJ) single point, with a search for lower electronic states, 3 runs (160 to 171 atoms): 25 to 30 s each on one H100.", "ωB97M-V single point, with a search for lower electronic states, 2 runs (160 atoms): 65 to 72 s each on one H200.", "rev-vdW-DF2 single points on 4 structures in the DFT code, with a search for lower electronic states (171 atoms): 414 s on 16 vCPUs (AMD EPYC).", "RPBE single points on 4 structures in the DFT code, with a search for lower electronic states (171 atoms): 591 s on 16 vCPUs (AMD EPYC).", "HSE06-D3(BJ) single points on 4 structures in the DFT code, with a search for lower electronic states (171 atoms): 127 s on one H100.", "ωB97M-V single points on 4 structures in the DFT code, with a search for lower electronic states (171 atoms): 348 s on one H100.", "r²SCAN+rVV10 force constants by finite differences in the DFT code, 8 runs (160 to 171 atoms): 487 to 4,926 s each on 16 vCPUs (AMD EPYC, AMD EPYC 9755, Intel Xeon, Intel Xeon 6975P-C).", "r²SCAN+rVV10 force constants by finite differences in the DFT code, 2 runs (11 atoms): 246 to 350 s each on 8 vCPUs (AMD EPYC).", "search for bound states with the learned potential PET-MAD and D3(BJ), 2 runs (171 atoms): 463 to 601 s each on 16 vCPUs (AMD EPYC).", "ωB97M-V single point, with a search for lower electronic states, 2 runs (160 to 171 atoms): 84 to 86 s each on one H100.", "r²SCAN+rVV10 search for a saddle and its ends in the DFT code, with the learned potential PET-MAD choosing the steps (171 atoms): 996 s on 16 vCPUs (Intel Xeon 6975P-C).", "rev-vdW-DF2 single points on 3 structures in the DFT code, with a search for lower electronic states (171 atoms): 480 s on 16 vCPUs (Intel Xeon 6975P-C).", "RPBE single points on 3 structures in the DFT code, with a search for lower electronic states (171 atoms): 468 s on 16 vCPUs (Intel Xeon 6975P-C).", "HSE06-D3(BJ) single points on 3 structures in the DFT code, with a search for lower electronic states (171 atoms): 83 s on one H100.", "ωB97M-V single points on 3 structures in the DFT code, with a search for lower electronic states (171 atoms): 248 s on one H100.", "search for low forms with the learned potential PET-MAD and D3(BJ), 2 runs (155 to 160 atoms): 1,846 to 5,680 s each on 16 vCPUs (AMD EPYC, Intel Xeon).", "search for low forms with the learned potential PET-MAD and D3(BJ), 2 runs (155 to 160 atoms): 3,051 to 3,122 s each on 32 vCPUs (AMD EPYC).", "HSE06-D3(BJ) single point, with a search for lower electronic states (160 atoms): 29 s on one H200.", "r²SCAN+rVV10 relaxation of a molecule in the DFT code, with the learned potential OrbMol-v2 choosing the steps, 2 runs (11 atoms): 19 to 21 s each on 16 vCPUs (AMD EPYC).", "a run of the DFT code that needed more memory, 2 runs (11 atoms): 24 to 52 s each on 8 vCPUs (AMD EPYC).", "ωB97M-V single point of a molecule in the DFT code, with a search for lower electronic states (11 atoms): 19 s on one H100.", "ωB97M-V single point of a molecule in the DFT code, with a search for lower electronic states (11 atoms): 19 s on one H200."]}